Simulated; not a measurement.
{"formula": "CuTiPSe5", "space_group": "P-1", "property": "point defect", "of": {"defect": "F on Se's site", "site": ["Se", "2i", 0.275, 0.4438, 0.6717]}, "method": {"name": "r²SCAN+rVV10 supercell at one k-point, searched from several starting structures in PBEsol, corrected for its size, and set against HSE06's band edges", "program": "VASP 6.6.1, with our DFT code for the band edges and the permittivity, and pydefect 0.10.1 for the correction"}, "notes": ["F₂ is taken as no richer than at 1000 K and 1 bar, and all else is at 0 K.", "The remaining notes are on the crystal's structure and ground state.", "r²SCAN+rVV10 puts Cu's and Ag's filled d levels too high, so such a compound's gap is typically 0.6 to 1.1 eV too narrow, and can close."], "caution": "Some of these results are doubtful; see the notes after them.", "structure": {"cell": {"a": 7.29, "b": 7.202, "c": 15.276, "alpha": 78.32, "beta": 89.96, "gamma": 76.75}, "sites": [["Cu", "2i", 0.0355, 0.3471, 0.3714], ["Cu", "2i", 0.447, 0.732, 0.8628], ["Ti", "2i", 0.2256, 0.4997, 0.4998], ["Ti", "2i", 0.2727, 0.5028, 0.9999], ["P", "2i", 0.0649, 0.2148, 0.1554], ["P", "2i", 0.4636, 0.6578, 0.6478], ["Se", "2i", 0.0088, 0.4596, 0.8848], ["Se", "2i", 0.0616, 0.2289, 0.529], ["Se", "2i", 0.0925, 0.0806, 0.2943], ["Se", "2i", 0.1534, 0.8667, 0.9257], ["Se", "2i", 0.2516, 0.5549, 0.3283], ["Se", "2i", 0.275, 0.4438, 0.6717], ["Se", "2i", 0.3191, 0.1395, 0.0716], ["Se", "2i", 0.4122, 0.8996, 0.7113], ["Se", "2i", 0.4393, 0.7597, 0.4997], ["Se", "2i", 0.4754, 0.612, 0.1003]], "relaxed_in": "r²SCAN+rVV10", "starting_structure": "a guess, made by putting other elements into another crystal's structure, and relaxing or resizing it with learned potentials"}, "values": {"host_band_gap_eV": 0.93, "stable_charges": [1, 0, -1], "transition_levels": [{"charges": "+1/0", "above_valence_band_eV": 0.41, "below_conduction_band_eV": 0.52}, {"charges": "0/-1", "above_valence_band_eV": 0.64, "below_conduction_band_eV": 0.29}], "formation_energy_with_fermi_level_at_valence_band_top_eV": {"+1": 0.99, "0": 1.4, "-1": 2.04}, "formation_energy_with_fermi_level_in_mid_gap_eV": 1.4, "growth_for_these_energies": {"favours_the_defect": "most", "chemical_potentials_from_elements_at_0_K_eV": {"F": -3.6, "Se": -0.08}, "in_equilibrium_with": ["solid TiF₄ from our own calculations", "solid TiF₃ from the Materials Project", "solid CuP₂Se from OQMD", "solid Cu₃PSe₄ from the Materials Project"]}, "unpaired_electrons": {"+1": 0, "0": 1, "-1": 0}}, "ground_state": {"method": "r²SCAN+rVV10", "program": "our DFT code", "energy_above_hull_meV_per_atom": 0, "magnetic_order": "none"}, "notes_on_the_results": {"notes": ["Charges from +1 to −1 were calculated, in a supercell of 96 atoms whose images lie 11.4 Å apart. There, at one mean-value k-point, away from Γ, VASP relaxed 13 defect structures with PBEsol, and then, with r²SCAN+rVV10, the best at each charge that the defect held. A relaxation stops, often at its first step in the second functional, once it is predicted to gain under 4 meV more in the first or 8 meV in the second, and that gain is counted. One that runs out of steps may have up to 50 meV left. The size correction (after Kumagai and Oba) uses a static permittivity of 6.7 to 19.0 by axis, from our DFT code's perturbation theory with r²SCAN. That functional gives this crystal a direct gap of only 0.40 eV, so the permittivity is a rough one, from a coarse k-mesh that avoids the points of high symmetry. Of three sites it is on the one that is lowest at a charge of +1, by 0.02 and 0.09 eV in PBEsol. Its other charges were started only there, and on another site its levels may differ. Of the ten sites that Se has, only three were calculated.", "Aligned by the mean electrostatic potential, HSE06's valence-band top lies 0.24 eV below r²SCAN+rVV10's, and its conduction-band bottom 0.32 eV above r²SCAN+rVV10's, whose gap is 0.37 eV with the supercell's settings. Unless it is said below, a deep level stays put while those edges move, so its depth changes by that edge's shift.", "At a charge of +1, it has 1 Ti at 1.84 Å, where Se had 1 P at 2.27 Å, 1 Cu at 2.42 Å and 1 Ti at 2.59 Å (of which 1 Cu is now 2.99 Å away and 1 P is now 2.58 Å away), and lies 0.7 Å off the site, and one Se atom has moved 0.9 Å away from the defect's site, and two Se have formed a bond of 2.53 Å. At a charge of 0, with one unpaired electron and 57% of the atoms' spin on two Se, it has 1 Ti at 1.83 Å, where Se had 1 P at 2.27 Å, 1 Cu at 2.42 Å and 1 Ti at 2.59 Å (of which 1 Cu is now 3.13 Å away and 1 P is now 2.63 Å away), and lies 0.8 Å off the site. At a charge of −1, it has 1 Ti at 1.83 Å, where Se had 1 P at 2.27 Å, 1 Cu at 2.42 Å and 1 Ti at 2.59 Å (of which 1 Cu is now 3.15 Å away and 1 P is now 2.68 Å away), and lies 0.8 Å off the site.", "At a charge of +1 the defect can capture an electron from the conduction-band bottom, which frees 0.52 eV. Its luminescence isn't settled, since with the atoms held the charge of 0 didn't stay on the defect, so these numbers are only for information. The atoms then move, by 5.9 amu^½ Å in mass-weighted distance, and give 0.20 eV to phonons, so the emission peaks at 0.32 eV. Of that relaxation, 0.02 eV is the correction for the cell's size, mostly for the ions' polarisation beyond it. The motion and its forces are only those within the cell. By the forces that set off that motion, the phonons' mean energy is 18 meV, and so the Huang–Rhys factor is 11. That makes the band 0.14 eV wide at half its height in the cold, and 0.25 eV at 300 K. The two states' parabolas cross 0.13 eV up, which is the classical barrier to capture without light. Any error in HSE06's gap passes into these energies.", "The level (0/−1) lies inside r²SCAN's own conduction band, and would leave the gap if it moved with that edge to HSE06's. The charge 0 is stable by only 0.12 eV, which is within this method's error, so it may not be stable at all. Only the nearest neighbours are listed, so longer bonds may be left out."], "on_the_method": {"known_error": "Twenty donors' levels were 0.15 eV from measured ones on average, but the seven deeper than 0.1 eV were 0.4 off and the worst 1.4; formation energies were 0.5 eV off for Schottky and Frenkel pairs, nearly all in halides, and a like calculation of neutral oxygen vacancies was 0.8 eV off."}}, "run_times": {"this_property": ["Our DFT code, r²SCAN single point, 2 runs (32 atoms): 12 s (16 k-points) and 31 s (60 k-points) on 16 vCPUs (AMD EPYC).", "Our DFT code, r²SCAN single point with band energies, 3 runs (32 atoms): from 21 s (24 k-points, bands at 4 k-points) to 87 s (36 k-points, bands at 134 k-points) on 16 vCPUs, summing to 2.4 min.", "Our DFT code, HSE06 single point with band energies (32 atoms, 12 k-points, bands at 2 k-points): 5.8 min on 32 vCPUs (Intel Xeon).", "Our DFT code, HSE06 single point (32 atoms, 12 k-points): 4.2 min on 32 vCPUs (Intel Xeon).", "Our DFT code, r²SCAN DFPT permittivity and Born charges with their ground state (32 atoms, 12 k-points): 32 min on 16 vCPUs (AMD EPYC).", "Our DFT code, r²SCAN DFPT Γ-point phonons with their ground state (32 atoms, 12 k-points): 2.6 min on 16 vCPUs (AMD EPYC).", "pydefect, finite-size charge corrections, 16 runs: 2 to 5 s each on 4 vCPUs, summing to 41 s.", "Its runs, timed or not, include those on the perfect crystal, and any on an element, but not those behind its hull of competing phases."]}}